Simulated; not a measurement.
{"formula": "Cs2CuAuBr2Cl4", "space_group": "I4/mmm", "property": "relaxed structure and formation energy", "method": {"name": "r²SCAN+rVV10", "program": "dft"}, "notes": ["A learned potential took the relaxation's first steps, and DFT finished it. No distortion of lower symmetry was looked for, except any that an order of spins or orbitals brings, so the crystal may be unstable against one.", "The values with spin–orbit coupling rest on a further run, with no atom moved. All the others leave it out.", "The hull is built from a list of measured and predicted phases of these elements, in the same method. Most of those were relaxed by a learned potential and then loosely by DFT, which in a few left the potential's cell as it was.", "In our tests the cohesive energies of 22 transition metals missed by 0.4 eV per atom on average, and a compound carries its elements' errors in proportion.", "Our list of phases has no other structure of this formula, so none was compared.", "r²SCAN binds monovalent Cu in halides too weakly against divalent Cu and the metal, by 0.3 to 0.5 eV for each Cu atom in our tests against measurement. So it makes the real CuCl, CuBr and CuI unstable, and halides with less Cu too stable.", "r²SCAN+rVV10 puts Cu's and Ag's filled d levels too high, so such a compound's gap is typically 1 to 2 eV too narrow, and can close."], "caution": "Some of these results are doubtful; see the notes after them.", "values": {"formation_energy_eV_per_atom": -1.275, "energy_above_hull_meV_per_atom": 30, "cohesive_energy_eV_per_atom": 3.05, "band_gap_eV": 0.39, "gap_is_direct": false, "least_direct_gap_eV": 0.44, "density_g_per_cm3": 4.82, "volume_Å3_per_atom": 28.54, "magnetic_order": "none", "formation_energy_with_spin_orbit_eV_per_atom": -1.276, "band_gap_with_spin_orbit_eV": 0.41, "least_direct_gap_with_spin_orbit_eV": 0.46, "dimensions_of_bonding": 3, "is_polar": false, "nearest_neighbours_Å": {"Cu–Br": 2.3, "Au–Cl": 2.37, "Cs–Br": 3.63}, "neighbours": {"Cs": "4 Br at 3.63 Å and 8 Cl at 3.75 Å [CsBr₄Cl₈ cuboctahedron]", "Cu": "2 Br at 2.30 Å (180° apart) and 4 Cl at 2.73 Å [CuBr₂Cl₄ octahedron, uneven bonds]", "Au": "4 Cl at 2.37 Å and 2 Br at 3.20 Å [AuCl₄ square]", "Br": "1 Cu at 2.30 Å, 1 Au at 3.20 Å (Cu–Br–Au 180°) and 4 Cs at 3.63 Å", "Cl": "1 Au at 2.37 Å, 1 Cu at 2.73 Å (Au–Cl–Cu 180°) and 4 Cs at 3.75 Å"}, "lowest_mixture_of_other_formulas": [{"formula": "CsAuBr3", "space_group": "I4/mmm", "share_of_atoms": 0.333, "formation_energy_eV_per_atom": -1.028, "structure_is_from": "the Materials Project"}, {"formula": "CsCuCl3", "space_group": "P6_122", "share_of_atoms": 0.333, "formation_energy_eV_per_atom": -1.479, "structure_is_from": "the Materials Project"}, {"formula": "Cs2CuAuCl6", "space_group": "I4/mmm", "share_of_atoms": 0.333, "formation_energy_eV_per_atom": -1.408, "structure_is_from": "Alexandria"}], "energy_above_that_mixture_meV_per_atom": 30}, "structure": {"cell": {"a": 7.201, "c": 11.006}, "sites": [["Cs", "4d", 0, 0.5, 0.25], ["Cu", "2a", 0, 0, 0], ["Au", "2b", 0, 0, 0.5], ["Br", "4e", 0, 0, 0.2089], ["Cl", "8h", 0.2677, 0.2677, 0]], "relaxed_in": "r²SCAN+rVV10", "before_relaxation": {"source": "a calculated one from the Open Quantum Materials Database", "space_group": "I4/mmm", "cell": {"a": 7.378, "c": 11.252}, "sites": [["Cs", "4d", 0, 0.5, 0.25], ["Cu", "2a", 0, 0, 0], ["Au", "2b", 0, 0, 0.5], ["Br", "4e", 0, 0, 0.2046], ["Cl", "8h", 0.2721, 0.2721, 0]]}}, "notes_on_the_results": {"notes": ["With a gap as narrow as this crystal's, r²SCAN+rVV10 can put the wrong valley lowest, as it does in Ge.", "Through its 2 Br and 4 Cl, Cu shares corners with 6 Au. Through its 2 Br and 4 Cl, Au shares corners with 6 Cu. That count leaves out Cs.", "The formation energy is relative to bcc Cs, fcc Cu, fcc Au, solid Br₂ and Cl₂ molecules.", "No moments survive from a start with parallel spins.", "The band gap is indirect, from a point near k = (0.33, 0, 0) to a point near k = (0.5, 0, 0). At their nearest, the two edges' k-points lie 0.15 Å⁻¹ apart. The least direct gap lies at a point near k = (0.44, 0, 0). Here k is in the reciprocal axes of the conventional cell.", "Spin–orbit coupling changes the gap by at most a third, and on average narrows the direct gaps by under a third of the least one, so the bands are taken not to be inverted by it."], "on_the_method": {"known_error": "On compounds with a large volume per atom in our tests, it missed measured formation enthalpies by 0.06 eV per atom and volumes by 1.7% on average. Its competing phases and elements may have used any of our builds. Put on one zero, their energies agreed within 0.13 meV per atom in nine of ten, but about one magnetic run in fifty ended in another state."}}, "run_times": {"relaxation_and_ground_state": ["The learned potential PET-MAD, first guess at the structure, which DFT may not use (10 atoms): 16 s on 4 vCPUs (AMD EPYC).", "r²SCAN+rVV10 single point, 4 runs (10 atoms): from 15 s (5×5×5 k-mesh) to 16 s (128 k-points) on 4 vCPUs (Intel Xeon), summing to 62 s.", "r²SCAN+rVV10 relaxation (10 atoms, 75 k-points, 6 steps): 9 s on 16 vCPUs (Intel Xeon).", "r²SCAN+rVV10 single point with band energies (10 atoms, 75 k-points, bands at 62 k-points): 4 s on 16 vCPUs (AMD EPYC).", "r²SCAN+rVV10 single point with band energies (10 atoms, 75 k-points, bands at 15 k-points): 16 s on 4 vCPUs (Intel Xeon).", "r²SCAN+rVV10+SOC single point with band energies, 2 runs (10 atoms, 75 k-points): 5 s (bands at 11 k-points) and 19 s (with a search for the band edges over many further k-points) on 16 vCPUs.", "Together these used 16 vCPU-minutes."]}}